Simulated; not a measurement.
{"formula": "Y2Sc4Ge3O2", "space_group": "I4/mmm", "property": "orbital make-up of the electronic states", "method": {"name": "r²SCAN, with Löwdin's projections of the states", "program": "our DFT code", "known_error": "In our tests on 61 crystals, our DFT code and VASP agreed within 0.05 eV on a centre and 1 point on a share nine times in ten, but another choice of orbitals often changes a share by 10 to 60% of itself, and typically moves a centre by 0.1 eV, or by 0.3 for an early metal's d and 0.7 for a metal's p."}, "notes": ["Our DFT code projects the states on free atoms' orbitals, made orthogonal by Löwdin's method, and our own script averages over energy, so counts and shares are approximate.", "A shell's centre is the mean energy of the middle 80% of its filled states, over all its element's atoms, and its marks are the means around their 10% and 90% points. Its count includes its share of the bonds, so a formally empty shell has one too.", "What a shell has below the lowest energy that is counted, as in the 2s bands of N, O and F, is left out, so its count can be short.", "Energies are from the Fermi level, and states are counted down to −12 eV, or −17 for Ge 4s. A shell may have gaps between its marks, so its centre is a mean and needn't be a level. Weight in a distant band can pull a mark far out, and the centre too.", "Densities of states are of both spins, and are converged to about 5%, except beside narrow peaks and in dips. Those at the Fermi level are averaged over about 0.1 eV, so beside a steep edge they take in its tail.", "The rest of the states lies in shells that aren't named, such as most elements' outer s, or in no orbital, as between the atoms. Most metals' empty p shells aren't projected on, so their neighbours' counts and shares take in part of that weight.", "The d shells of Y and Sc are wide enough to take in part of the neighbours' states, so their weight in the filled states and at the Fermi level can be too high."], "caution": "The crystal's structure or ground state is in some doubt; see the notes after the results.", "values": {"filled_shells": {"Y 4d": {"electrons_per_atom": 1.9, "centre_eV": -2.65, "lower_mark_eV": -7.7, "upper_mark_eV": -0.4}, "Sc 3d": {"electrons_per_atom": 1.7, "centre_eV": -2.94, "lower_mark_eV": -7.3, "upper_mark_eV": -0.2}, "Ge 4s": {"electrons_per_atom": 1.4, "centre_eV": -8.74, "lower_mark_eV": -9.4, "upper_mark_eV": -7.2}, "Ge 4p": {"electrons_per_atom": 3.4, "centre_eV": -2.38, "lower_mark_eV": -3.7, "upper_mark_eV": -1.4}, "O 2p": {"electrons_per_atom": 4.9, "centre_eV": -6.27, "lower_mark_eV": -7.0, "upper_mark_eV": -5.5}}, "states_at_the_fermi_level_per_eV_per_atom": 0.47, "mean_states_per_eV_per_atom_in_ranges_from_the_fermi_level": {"−1.5 to 0 eV": 0.24, "−0.3 to 0 eV": 0.44, "0 to 0.3 eV": 0.53, "0 to 1.5 eV": 0.67}, "shares_at_the_fermi_level_percent": {"Sc 3d": 58, "Y 4d": 27, "Ge 4p": 10, "O 2p": 1, "the rest": 4}, "states_at_the_fermi_level_per_eV_per_atom_of_its_element": {"Y 4d": 0.7, "Sc 3d": 0.74, "Ge 4s": 0.004, "Ge 4p": 0.16, "O 2p": 0.034}}, "structure": {"cell": {"a": 4.258, "c": 22.874}, "sites": [["Y", "4e", 0, 0, 0.3046], ["Sc", "8g", 0, 0.5, 0.0788], ["Ge", "2a", 0, 0, 0], ["Ge", "4e", 0, 0, 0.1713], ["O", "4e", 0, 0, 0.4096]], "relaxed_in": "r²SCAN", "starting_structure": "a calculated one from the Alexandria database"}, "ground_state": {"method": "r²SCAN", "program": "our DFT code", "energy_above_hull_meV_per_atom": 9, "magnetic_order": "ferromagnetic", "kind_of_order_is_decided_in_this_method": false}, "repeats": [{"of": "the analysis of the shells", "report": ["Our own script projected VASP's r²SCAN states of our DFT code's structure on free atoms' orbitals, made orthogonal by Löwdin's method, so counts and shares are approximate.", "Filled states per atom, of the shells that this analysis covers, with their centre, and in brackets their mean energies around the 10% and the 90% mark: Y 4d, 1.9 electrons at −2.68 eV (−7.73 to −0.43); Sc 3d, 1.7 electrons at −2.94 eV (−7.33 to −0.24); Ge 4s, 1.4 electrons at −8.74 eV (−9.37 to −7.12); Ge 4p, 3.4 electrons at −2.37 eV (−3.71 to −1.41); O 2p, 4.9 electrons at −6.27 eV (−7.03 to −5.45).", "Energies are from the Fermi level, and states are counted down to −12 eV, or −17 for Ge 4s. A shell may have gaps between its marks, and a little weight in a distant band can pull either one far out. The d shells of Y and Sc are wide enough to take in part of their neighbours' states, so their counts can be too high."]}, {"of": "the analysis of the Fermi level", "report": ["Our own script projected VASP's r²SCAN states of our DFT code's structure on free atoms' orbitals, made orthogonal by Löwdin's method, so counts and shares are approximate.", "States at the Fermi level, per eV and per atom of each element: Y 4d 0.705, Sc 3d 0.734, Ge 4s 0.004, Ge 4p 0.160 and O 2p 0.034. So the states there are 28% Y 4d, 57% Sc 3d, 9% Ge 4p, 1% O 2p and 4% in other orbitals. The d shells of Y and Sc are wide enough to take in part of their neighbours' states, so their shares can be too high.", "All the states, of both spins, per eV and atom: 0.466 at the Fermi level. Below it they average 0.440 over 0.3 eV and 0.238 over 1.5 eV, and above it 0.533 and 0.669.", "Within 1.5 eV of the Fermi level, and averaged over about 0.1 eV, that density is highest (0.84) at +1.40 eV. It is lowest (0.040) at −0.60 eV."]}], "notes_on_the_results": {"notes": ["Within 1.5 eV of the Fermi level the density of states, per eV and atom and averaged over about 0.1 eV, is highest (0.84) at +1.40 eV. Within 1.5 eV of the Fermi level it is lowest (0.041) at −0.60 eV.", "The remaining notes are on the crystal's structure and ground state.", "The magnetic order is undecided, since no order with opposed spins was tried. DFT often gives a metal weak moments that the real one lacks, so this one's may not be real."]}, "run_times": {"this_property": ["Our DFT code, r²SCAN single point with density of states (11 atoms, 9×9×9 k-mesh, 16×16×16 k-mesh for the density of states, spin-polarised): 81 s on 16 vCPUs (AMD EPYC)."]}}